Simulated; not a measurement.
{"reaction": "[SbCl₄(H₂O)]⁻ + Cl⁻ ⇌ [SbCl₅]²⁻ + H₂O", "what": "Binding of Cl⁻, to give Sb(III) with 5 × chloride, at a net charge of −2", "ligand": {"name": "chloride", "as_a_neutral_molecule": "HCl", "SMILES_without_its_movable_protons,_and_with_its_donors_numbered": "[Cl-:1]"}, "about": "An equilibrium in water at 25 °C and infinite dilution, of the sort that decides what wet etches, cleans and polishes dissolve and keep in solution. A complex here has one central atom, and is given in its lowest form found, with whatever number of bound waters that has. Ions and ligands are crossed to fill series, so many of these species would really precipitate, polymerise or react further, or form too slowly to be seen, and none of that is considered.", "series": ["Binding of Cl⁻, to give M(III) with 5 × chloride, at a net charge of −2", "Binding of L, with a charge of −1, to give Sb(III) with 5 × L, at a net charge of −2", "Binding of Cl⁻, to give Sb(III) with n × chloride, at a net charge of +3 − n"], "method": {"solvent": "There are two models of the water, both inside a continuum. The fuller one gives each solute 12 explicit outer waters, beyond any that are bound to its centre. The other has no outer waters. The continuum has no hydrogen bonds, and hydrates small or highly charged ions too weakly, so without outer waters a reaction that neutralises charge is often too favourable by many powers of ten.", "structures": "The learned potential OrbMol-v2, with a cheap continuum and corrections from DFT, searched the number of bound waters, the donors, the protons' places, the shape and the conformation. The lowest forms were then relaxed in B3LYP-D4 by PySCF, in C-PCM water with SMD's radii, with def2-SVP on H to F, def2-TZVP on heavier atoms (less the main groups' f functions), and diffuse functions on N, chalcogens and halogens. They were ranked by their free energy in ωB97M-V, the main method, less 8 kJ/mol for each bound water, which is our estimate of its gain from outer waters. The lowest was given outer waters, as were any close second and any likely form with one or two more bound waters, which may last only among outer ones. The lowest of those was then taken, by that method and the potential's vibrations, or by DFT's own where those were in doubt. It's used in every method. The model with no outer waters uses the form from which that cluster was begun, which needn't be its own lowest. Except under its clusters, a species is described below as it is with no outer waters.", "outer_waters": "The learned potential searched about 250 arrangements of the outer waters on that form, and B3LYP-D4 relaxed the whole of the likeliest cluster in which the solute keeps its protons and ligands. Its vibrations are from one-sided differences of DFT's forces, less the potential's estimate of their anharmonic error. A solute X has the chemical potential of X(H₂O)₁₂, less that of (H₂O)₁₂ at a twelfth of the liquid's concentration. One minimum so stands for the liquid's many arrangements. Bound waters may come off as it relaxes, which leaves more than 12 outer ones, and those further ones are subtracted at water's own chemical potential. The solute's conformation isn't searched again among the waters, so it may keep an inner hydrogen bond that they would really open. A free ligand, or an ion with only water's ligands, usually has the mean of two or three independent searches. Any CCSD(T) value with outer waters is ωB97M-V's, plus what CCSD(T) changes in the reaction without them, in which each proton is for this counted as H₃O⁺ less H₂O. There is none if a species has another form among the waters.", "free_energies": "All methods share the terms for nuclear motion: a rigid rotor with B3LYP-D4's unscaled harmonic vibrations, from differences of its forces, with Grimme's free-rotor entropy for modes under about 100 cm⁻¹. Small imaginary wavenumbers, which waters' nearly free turns often give, count as real. The terms include the spin's multiplicity and the symmetry number, which for a complex and its clusters is that of its donors on the nearest ideal polyhedron, halved if it's chiral and its ligand isn't. A linear complex has the whole molecule's, if that is larger. Other forms, conformers and orbital degeneracy aren't counted. Solutes are at 1 mol/L, and water is the pure liquid.", "energies": "Final energies are single points by PySCF, in the def2-TZVPD basis with density fitting, in SMD's continuum of water at 25 °C, with SMD18's radii for Br and I and at least 2 Å for each metal. Elements past Kr have def2's scalar-relativistic core potentials, and there is no other relativity, no spin–orbit coupling and no counterpoise correction. The second continuum is C-PCM, with 1.2 times the van der Waals radii (1.32 Å for H, and at least 2.4 Å for metals) and no surface tensions. The values in a vacuum are on the same structures. There most ions with two or more negative charges don't bind their last electrons, which only the basis holds in. CCSD(T) is a composite estimate of its basis limit in a vacuum, with ωB97M-V's solvation energy added: Hartree–Fock in quadruple zeta, MP2's correlation extrapolated from triple and quadruple zeta (both by PySCF), and Psi4's DLPNO-CCSD(T) less its local MP2 in triple zeta, with its normal cut-offs, but for a tight one on pairs and looser ones on triples. The bases are jun-cc-pV(n+d)Z for H, B to F and Al to Cl, cc-pwCVnZ for the d block, and aug-cc-pwCVnZ less its highest diffuse shell for the heavier p block, with core potentials from Cu on. The d block's outer cores and the heavier p block's d shells are correlated, and other cores are frozen. On 14 small reactions of ours, the local approximation was 0.014 eV (0.6% of their mean size) from canonical CCSD(T) on average, and at most 0.04 eV (3%), and bound every complex a little too weakly.", "water": "With outer waters, a water molecule's chemical potential is the step from (H₂O)₁₂ to (H₂O)₁₃, by the means of about 16 searches of each. Without them, it's that of one molecule in the continuum, at 55.34 mol/L.", "properties": "Charges, spins and Wiberg's bond orders are of ωB97M-V's orbitals in SMD, in intrinsic atomic orbitals that are built on the free atoms' Hartree–Fock orbitals. The frontier levels are that calculation's too, where the lowest empty one is often a diffuse state, and the dipole is about the centre of mass.", "tests": "Of 464 species that were searched again with twice the starts, 13 came out over 14 kJ/mol lower with outer waters, which is 2.5 powers of ten in a constant, and 13 as much higher. The largest fall was 25 kJ/mol. Of 925 searches of outer waters on ions that had several, 1 ended over 25 kJ/mol above their middle one, or the lower of two. Such a stray is left out, but wouldn't be noticed in a complex with a ligand, which nearly always has only one. In 189 reactions with no outer waters, ωB97M-V/def2-QZVPPD was 2.9 kJ/mol from the main method on average (4.2% of their free energies' mean size). In 189 reactions with no outer waters, ωB97M-V by Psi4 was 0.9 kJ/mol from the main method on average (1.3% of their free energies' mean size).", "runs": "The runs below include those on rival forms, whose warnings needn't apply to the forms that are used."}, "results": [{"model": "with 12 outer waters", "equation": "[SbCl₄(H₂O)]⁻ + Cl⁻ ⇌ [SbCl₅]²⁻ + H₂O", "known_error": "Against 553 binding constants that were measured, or follow from measured constants, ωB97M-V's values with 12 outer waters were 2.5 powers of ten off on average (50% of their mean size), with a mean error of +1.8. The other methods' average misses were: PBE0-D3(BJ) 3.3, r²SCAN-D4 2.9, CCSD(T) 2.5 (on 131). Between like-charged cases that differ only in the ion or the ligand, the 2741 changes were off by 67% of their measured mean size, and 92% of the 1754 of a power of ten or more had the right sign. Within one oxidation state, the 2708 changes were off by 67% of their measured mean size, and 92% of the 1736 of a power of ten or more had the right sign. The check of ωB97M-V, whose marks were 2 powers of ten, 50% and 85%, was missed. For the 270 with a ligand that we class, like this one, as binding by one donor, the mean error was +0.3, with a standard deviation of 1.9. For the 12 with this case's charges, the mean error was −0.8, with a standard deviation of 2.0. For the 39 with this ligand, the mean error was −1.0, with a standard deviation of 2.0. Too few have this ion to give an error for those.", "scatter": "Independent searches of one solute's outer waters scatter by about 6 kJ/mol, which here is a standard deviation of about 1.5 in the value.", "log₁₀ K of binding": {"ωB97M-V": -2.5, "PBE0-D3(BJ)": -1.5, "r²SCAN-D4": -2.1, "CCSD(T)": -1.7}, "agreement": "The 4 methods agree in sign, and span 1.0, or 40% of ωB97M-V's value. They share the structures and the model of the water, whose errors aren't in that spread."}, {"model": "with no outer waters", "equation": "[SbCl₄(H₂O)]⁻ + Cl⁻ ⇌ [SbCl₅]²⁻ + H₂O", "known_error": "Against 553 binding constants that were measured, or follow from measured constants, ωB97M-V's values with no outer waters were 9.3 powers of ten off on average (185% of their mean size), with a mean error of +9.3. The other methods' average misses were: PBE0-D3(BJ) 10.0, r²SCAN-D4 10.1, LC-ωPBE-D3(BJ) 10.4, CCSD(T) 9.1 (on 188). Between like-charged cases that differ only in the ion or the ligand, the 2741 changes were off by 121% of their measured mean size, and 93% of the 1754 of a power of ten or more had the right sign. Within one oxidation state, the 2708 changes were off by 120% of their measured mean size, and 93% of the 1736 of a power of ten or more had the right sign. The check of ωB97M-V, whose marks were 2 powers of ten, 50% and 85%, was missed. For the 270 with a ligand that we class, like this one, as binding by one donor, the mean error was +6.9, with a standard deviation of 5.1. For the 12 with this case's charges, the mean error was +3.5, with a standard deviation of 5.4. For the 39 with this ligand, the mean error was +8.3, with a standard deviation of 4.2. Too few have this ion to give an error for those.", "log₁₀ K of binding": {"ωB97M-V": 2.9, "PBE0-D3(BJ)": 3.9, "r²SCAN-D4": 4.0, "LC-ωPBE-D3(BJ)": 2.8, "CCSD(T)": 3.8}, "agreement": "The 5 methods agree in sign, and span 1.2, or 41% of ωB97M-V's value. They share the structures and the model of the water, whose errors aren't in that spread.", "in_another_continuum": {"ωB97M-V in C-PCM": 2.1}}], "free_energy's_parts_kJ_per_mol": {"ωB97M-V energy in a vacuum": 173.9, "ωB97M-V SMD solvation": -193.2, "B3LYP-D4 nuclear motion, with spin and symmetry": 2.7, "total with no outer waters": -16.6, "ωB97M-V change to the model with outer waters": 31.1, "total with 12 outer waters": 14.6}, "second_search": {"about": "The species were searched again, with twice the starts and other random numbers, and their outer waters once more. The record's other values are the first search's.", "equation": "[SbCl₄(H₂O)]⁻ + Cl⁻ ⇌ [SbCl₅]²⁻ + H₂O", "ωB97M-V's log₁₀ K of binding": {"with 12 outer waters": -0.8, "with no outer waters": 3.1}, "ωB97M-V_free_energy_above_the_first_search's_form_with_no_outer_waters_kJ_per_mol": {"[SbCl₄(H₂O)]⁻": 0.6, "Cl⁻": 0.0, "[SbCl₅]²⁻": -0.3}}, "species": [{"species": "[SbCl₄(H₂O)]⁻", "spin": "singlet", "coordination_number": 5, "shape": "distorted square pyramidal", "opposite_each_other": ["Cl and Cl", "Cl and H₂O"], "bonds_to_the_centre": [{"donor": "Cl", "B3LYP-D4_lengths_Å": [2.447, 2.503, 2.658, 2.661], "ωB97M-V_bond_orders": [0.75, 0.67, 0.47, 0.47]}, {"donor": "H₂O", "B3LYP-D4_lengths_Å": [2.708], "ωB97M-V_bond_orders": [0.12]}], "ωB97M-V_charges_e": {"Sb": 1.24, "Cl, on average": -0.58, "H₂O": 0.08}, "most_positive_proton": {"on": "O", "ωB97M-V_charge_e": 0.422, "B3LYP-D4_bond_length_Å": 0.971}, "ωB97M-V_levels_eV": {"highest filled": -8.723, "lowest empty": 0.324}, "ωB97M-V_dipole_D": 7.81, "ωB97M-V_SMD_solvation_energy_kJ_per_mol": -233.5, "CCSD_T1_diagnostic": 0.0123, "B3LYP-D4_zero_point_energy_kJ_per_mol": 70.0, "symmetry_number": 1, "searched": {"relaxations by the learned potential": 352, "constitutions ranked by DFT": 9, "forms that DFT began to relax": 12}, "other_forms": [{"form": "[SbCl₄]⁻", "spin": "singlet", "shape": "seesaw", "donors": {"Cl": 4}, "free_energy_above_it_with_no_outer_waters_kJ_per_mol": {"ωB97M-V": -10.6, "PBE0-D3(BJ)": -10.6, "r²SCAN-D4": -7.9, "LC-ωPBE-D3(BJ)": -13.6}}], "forms_compared_with_outer_waters": {"about": "Each is from its own search, and as DFT left it. Their free energies are by ωB97M-V and the learned potential's vibrations, and are unsure by about 10 kJ/mol. ", "forms": [{"form": "[SbCl₄(H₂O)]⁻", "spin": "singlet", "shape": "square pyramidal", "donors": {"Cl": 4, "H₂O": 1}, "free_energy_kJ_per_mol": 0}, {"form": "[SbCl₄]⁻", "spin": "singlet", "shape": "seesaw", "donors": {"Cl": 4}, "free_energy_kJ_per_mol": 8}]}, "its_clusters_with_outer_waters": [{"hydrogen_bonds_given_to_the_outer_waters": 2, "hydrogen_bonds_taken_from_them": 6, "ωB97M-V_charge_on_them_e": -0.12, "B3LYP-D4_bonds_to_the_centre_Å": {"Cl": [2.437, 2.511, 2.573, 2.895], "H₂O": [2.606]}, "ωB97M-V_chemical_potential_less_that_with_no_outer_waters_kJ_per_mol": 8.3}]}, {"species": "Cl⁻", "spin": "singlet", "ωB97M-V_most_negative_donor's_charge_e": -1.0, "ωB97M-V_levels_eV": {"highest filled": -8.9, "lowest empty": 2.17}, "ωB97M-V_dipole_D": 0.0, "ωB97M-V_SMD_solvation_energy_kJ_per_mol": -269.7, "CCSD_T1_diagnostic": 0.0066, "B3LYP-D4_zero_point_energy_kJ_per_mol": 0.0, "symmetry_number": 1, "its_clusters_with_outer_waters": [{"hydrogen_bonds_given_to_the_outer_waters": 0, "hydrogen_bonds_taken_from_them": 4, "ωB97M-V_charge_on_them_e": -0.25, "ωB97M-V_chemical_potential_less_that_with_no_outer_waters_kJ_per_mol": -32.2}, {"hydrogen_bonds_given_to_the_outer_waters": 0, "hydrogen_bonds_taken_from_them": 4, "ωB97M-V_charge_on_them_e": -0.27, "ωB97M-V_chemical_potential_less_that_with_no_outer_waters_kJ_per_mol": -30.5}, {"hydrogen_bonds_given_to_the_outer_waters": 0, "hydrogen_bonds_taken_from_them": 4, "ωB97M-V_charge_on_them_e": -0.26, "ωB97M-V_chemical_potential_less_that_with_no_outer_waters_kJ_per_mol": -31.9}]}, {"species": "[SbCl₅]²⁻", "spin": "singlet", "coordination_number": 5, "shape": "square pyramidal", "bonds_to_the_centre": [{"donor": "Cl", "B3LYP-D4_lengths_Å": [2.462, 2.683, 2.685, 2.687, 2.688], "ωB97M-V_bond_orders": [0.74, 0.45, 0.45, 0.45, 0.44]}], "ωB97M-V_charges_e": {"Sb": 1.2, "Cl, on average": -0.64}, "ωB97M-V_levels_eV": {"highest filled": -8.159, "lowest empty": 0.43}, "ωB97M-V_dipole_D": 1.49, "ωB97M-V_SMD_solvation_energy_kJ_per_mol": -665.5, "CCSD_T1_diagnostic": 0.0121, "B3LYP-D4_zero_point_energy_kJ_per_mol": 9.6, "symmetry_number": 4, "searched": {"relaxations by the learned potential": 352, "constitutions ranked by DFT": 2, "forms that DFT began to relax": 4}, "B3LYP-D4_harmonic_wavenumbers_cm⁻¹": "56 71 76 88 101 118 120 150 150 182 210 284", "B3LYP-D4_atoms_Å": "Sb 0.000 0.000 0.000; Cl 2.131 1.630 0.025; Cl -0.674 0.925 -2.429; Cl -2.131 -1.639 -0.029; Cl 0.665 -0.905 2.441; Cl 1.364 -1.765 -1.041", "its_clusters_with_outer_waters": [{"hydrogen_bonds_given_to_the_outer_waters": 0, "hydrogen_bonds_taken_from_them": 8, "ωB97M-V_charge_on_them_e": -0.39, "B3LYP-D4_bonds_to_the_centre_Å": {"Cl": [2.45, 2.596, 2.626, 2.748, 2.802]}, "ωB97M-V_chemical_potential_less_that_with_no_outer_waters_kJ_per_mol": -1.1}], "the_first_cluster's_B3LYP-D4_atoms_Å": "Sb 0.000 0.000 0.000; Cl 1.703 1.219 1.583; Cl 0.200 1.942 -1.711; Cl -1.700 -1.355 -1.682; Cl -0.206 -2.102 1.841; Cl 1.891 -1.126 -1.076; O 3.493 -1.169 -4.425; H 3.984 -1.006 -5.244; H 2.766 -0.496 -4.424; O -0.577 -5.236 1.085; H -0.518 -4.317 1.411; H 0.360 -5.493 0.932; O 2.115 -5.633 0.422; H 2.619 -6.456 0.326; H 2.016 -5.258 -0.489; O 1.814 -3.399 -4.561; H 2.481 -2.675 -4.507; H 1.782 -3.786 -3.658; O 2.778 -3.326 1.827; H 1.901 -2.894 1.794; H 2.638 -4.200 1.400; O -0.357 -1.696 -4.610; H -0.740 -1.676 -3.711; H 0.364 -2.373 -4.574; O 3.842 -2.611 4.211; H 3.507 -3.192 4.912; H 3.466 -2.978 3.371; O 2.580 -0.155 4.437; H 2.419 0.162 3.528; H 3.051 -1.018 4.334; O -1.141 -4.546 -1.545; H -1.053 -4.818 -0.600; H -1.381 -3.598 -1.512; O -0.066 -0.904 4.884; H 0.876 -0.620 4.817; H -0.245 -1.269 3.998; O 1.545 -4.301 -1.905; H 1.676 -3.401 -1.553; H 0.559 -4.423 -1.852; O 1.303 0.492 -4.460; H 0.650 -0.247 -4.550; H 1.078 0.907 -3.606"}], "run_times": ["a search by a learned potential (OrbMol-v2, with a cheap continuum), with single points by B3LYP-D4 in C-PCM water in PySCF, 3 runs (3 to 11 atoms): 18 to 134 s each on 8 vCPUs (AMD EPYC, Intel Xeon).", "relaxation of the likeliest forms by B3LYP-D4 in C-PCM water, in PySCF, 6 runs (6 to 11 atoms): 75 to 387 s each on 8 vCPUs (AMD EPYC).", "a search by a learned potential (OrbMol-v2, with a cheap continuum), with single points and forces by B3LYP-D4 in C-PCM water in PySCF, 2 runs (6 to 11 atoms): 48 to 93 s each on 8 vCPUs (AMD EPYC, Intel Xeon).", "relaxation of the likeliest forms by B3LYP-D4 in C-PCM water, in PySCF (3 atoms): 17 s on 4 vCPUs (AMD EPYC).", "vibrations by B3LYP-D4 in C-PCM water, in PySCF, 7 runs (3 to 8 atoms): 5 to 214 s each on 4 vCPUs (AMD EPYC, Intel Xeon).", "def2-TZVPD single points in PySCF, in four functionals in SMD water, and in ωB97M-V also in C-PCM and a vacuum, 16 runs (1 to 8 atoms): 9 to 205 s each on 4 vCPUs (AMD EPYC, Intel Xeon).", "a search of outer waters by a learned potential (OrbMol-v2, with a cheap continuum), 10 runs (37 to 44 atoms): 343 to 631 s each on 32 vCPUs (AMD EPYC, Intel Xeon).", "relaxation with outer waters by B3LYP-D4 in C-PCM water, in PySCF, 10 runs (37 to 44 atoms): 214 to 843 s each on 16 vCPUs (AMD EPYC, Intel Xeon).", "def2-TZVPD single points in PySCF, in three functionals in SMD water, 6 runs (41 to 44 atoms): 638 to 862 s each on 16 vCPUs (AMD EPYC, Intel Xeon).", "vibrations with outer waters by B3LYP-D4 in C-PCM water, in PySCF, 12 runs (37 to 44 atoms): 642 to 1,423 s each on 32 vCPUs (AMD EPYC, Intel Xeon).", "single point by B3LYP-D4 in C-PCM water, in PySCF (1 atoms): 11 s on 4 vCPUs (AMD EPYC).", "def2-TZVPD single points in PySCF, in three functionals in SMD water, 4 runs (37 atoms): 501 to 639 s each on 8 vCPUs (AMD EPYC, Intel Xeon).", "a search by a learned potential (OrbMol-v2, with a cheap continuum), with single points by B3LYP-D4 in C-PCM water in PySCF, 2 runs (6 to 11 atoms): 53 to 71 s each on 16 vCPUs (AMD EPYC, Intel Xeon).", "a search by a learned potential (OrbMol-v2, with a cheap continuum), with single points and forces by B3LYP-D4 in C-PCM water in PySCF, 2 runs (6 to 11 atoms): 101 to 106 s each on 16 vCPUs (AMD EPYC)."]}